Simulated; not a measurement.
{"material": "amorphous Ge₆Se₉₄", "family": "selector and phase-change alloys", "design": {"base": "Se", "second": "Ge", "second_percent": 6, "third": null, "third_percent": 0, "fourth": null, "fourth_percent": 0}, "nominal_atomic_percent": {"Ge": 6.0, "Se": 94.0}, "method": "One cell of this glass, which learned potentials quenched from the melt and DFT then relaxed. One cell's values scatter about the glass's. The melts were cooled under a load, which was chosen to bring six trial glasses near their measured densities. So fast a quench leaves more disorder than a real glass has, and the composition may really crystallise or unmix. VASP then calculated the cells in r²SCAN+rVV10 at one k-point, without spin. A cell counts as relaxed if no force is over 0.15 eV/Å. A learned potential proposes how the ions follow a strain or a field, and directions in which it slides are pinned. That can leave one cell's modulus a fifth too high. The moduli are Voigt's averages, an upper bound. Neighbours are counted within 0.4 Å of the sum of their covalent radii but not across four-membered rings, and their means are over the atoms. The mean bond length averages each kind of bond's median. The formation energy is from the elements' crystals and molecules, whose runs had their own cutoff and k-meshes, with no correction. The electrons' responses are plain r²SCAN's. The spectrum is of independent electrons on a finer mesh, with the empty bands raised by HSE06's shift. Tauc's line is fitted where α is 100,000 to 400,000 per cm. The index is at 1550 nm, from that spectrum alone. The index leaves out the defects' absorption, below the Tauc gap or under 0.25 eV in r²SCAN. A nearly gapless cell's index can be a fifth from the others'.", "check_against_measurements": {"summary": "Against measurements on chalcogenide films and glasses, this method's mean error, and its root-mean-square error in a change, were: density 3% low and 4% (32 cases, and 1 with no value); Young's modulus 14% low and 20% (32 cases); index 7% high and 11% (18 cases); dielectric constant κ 4% high and 24% (8 cases, and 2 with no value); Tauc gap 22% low and 29% (27 cases). Over amorphous materials of all sorts, they were 1% high and 2% for 50 bond lengths, and 1% high and 13% for 53 coordination numbers. Between like materials the Tauc gap did no better than predicting no change. There were too few cases to judge dielectric constant κ. No formation energy or thermal conductivity was compared.", "properties": {"density": {"bar": "met", "least_change_taken_as_resolved": "10%"}, "Young's modulus": {"bar": "missed, with an error in a change of 20%, against a bar of 13% and 44% for predicting no change", "least_change_taken_as_resolved": "22%"}, "refractive index": {"bar": "missed, with an error in a change of 11%, against a bar of 3.5% and 22% for predicting no change", "least_change_taken_as_resolved": "13%"}, "mean bond length": {"bar": "missed, with an error in a change of 2.7% among films, against a bar of 2% and 22% for predicting no change", "least_change_taken_as_resolved": "4%"}, "mean coordination number": {"bar": "missed, with an error in a change of 13% (15% among films), against a bar of 10% and 69% for predicting no change", "least_change_taken_as_resolved": "17%"}}, "failed": {"Tauc gap, between like materials": "an error in a change of 29%, against a bar of 9% and 24% for predicting no change"}}, "atoms_in_the_cell": {"Ge": 6, "Se": 94}, "density_g_per_cm3": 4.12, "youngs_modulus_gpa": 10.421, "mean_coordination": 2.12, "mean_bond_length_angstrom": 2.366, "formation_energy_ev_per_atom": 0.046, "bulk_modulus_gpa": 9.572, "shear_modulus_gpa": 3.952, "failures": [], "structure_from_the_learned_potential": {"cubic_cell_side_angstrom": 14.628, "positions_angstrom": {"Ge": [[5.388, 7.403, 12.314], [12.561, 9.885, 8.648], [8.783, 0.764, 10.634], [3.223, 3.048, 3.186], [5.784, 8.519, 5.425], [8.14, 0.184, 13.969]], "Se": [[12.03, 7.767, 1.221], [4.442, 3.825, 5.065], [6.906, 13.628, 1.011], [0.57, 11.119, 13.375], [9.933, 10.813, 6.394], [13.614, 11.963, 1.777], [6.286, 13.198, 9.477], [11.645, 0.331, 13.035], [7.621, 3.738, 6.112], [7.007, 0.866, 9.046], [9.419, 13.684, 4.81], [11.907, 13.014, 2.966], [3.718, 11.315, 0.232], [9.605, 7.941, 4.355], [3.075, 9.131, 14.322], [10.385, 10.02, 13.885], [9.049, 2.748, 11.879], [0.868, 7.448, 1.938], [8.293, 7.181, 2.552], [14.575, 7.933, 12.774], [11.662, 12.07, 13.611], [1.69, 12.554, 11.775], [6.252, 9.368, 11.216], [6.982, 10.027, 3.949], [4.344, 10.284, 10.182], [3.93, 12.113, 11.716], [7.183, 2.292, 13.378], [10.653, 1.564, 7.713], [12.951, 1.652, 7.152], [7.304, 7.519, 6.966], [9.182, 10.536, 1.158], [10.413, 5.436, 8.112], [8.29, 13.504, 11.986], [0.021, 10.907, 9.089], [4.519, 1.222, 2.226], [12.144, 9.994, 6.305], [1.466, 14.103, 8.911], [7.124, 11.399, 0.339], [5.864, 6.82, 8.669], [12.079, 2.199, 2.78], [3.455, 6.775, 11.053], [3.54, 4.899, 1.738], [4.707, 7.027, 3.916], [4.657, 2.037, 0.052], [4.969, 7.771, 14.625], [7.592, 12.958, 6.105], [2.308, 1.146, 6.072], [14.14, 13.079, 8.155], [2.866, 12.343, 8.012], [7.086, 5.749, 12.348], [1.226, 2.123, 4.13], [3.419, 0.488, 13.269], [10.361, 12.482, 8.07], [0.688, 7.975, 6.238], [11.66, 6.133, 14.221], [3.801, 11.277, 2.606], [1.902, 4.792, 7.555], [14.105, 2.319, 9.075], [8.621, 0.962, 3.747], [9.81, 7.514, 9.073], [10.522, 7.17, 11.341], [0.48, 1.517, 0.743], [12.763, 0.321, 4.007], [8.629, 7.543, 12.658], [2.101, 12.624, 3.461], [10.822, 5.867, 4.507], [4.609, 1.576, 5.752], [13.803, 5.748, 13.278], [0.016, 4.594, 8.96], [4.898, 13.288, 7.543], [13.0, 7.684, 9.428], [2.334, 9.216, 5.15], [0.157, 2.097, 13.085], [0.469, 7.895, 10.491], [12.042, 5.95, 6.484], [13.425, 6.79, 2.867], [10.3, 0.444, 0.305], [6.147, 12.142, 4.444], [4.163, 1.49, 11.286], [2.541, 3.073, 10.673], [10.758, 10.957, 9.813], [12.524, 2.537, 12.871], [6.664, 5.751, 3.398], [7.801, 3.674, 8.559], [1.007, 5.719, 5.616], [1.533, 5.54, 0.712], [13.218, 11.346, 12.067], [5.595, 4.468, 8.519], [10.941, 0.302, 9.721], [9.4, 2.914, 4.882], [14.046, 3.233, 1.898], [4.066, 9.559, 6.714], [2.655, 4.88, 12.207], [0.289, 11.148, 3.561]]}}, "structure_relaxed_by_dft": {"cubic_cell_side_angstrom": 14.686, "positions_angstrom": {"Ge": [[5.482, 7.442, 12.306], [12.703, 9.952, 8.704], [8.711, 0.618, 10.615], [3.188, 3.157, 3.166], [5.873, 8.349, 5.429], [8.024, 0.061, 13.956]], "Se": [[12.251, 7.81, 1.366], [4.171, 3.847, 5.232], [6.754, 13.566, 0.907], [0.617, 11.244, 13.459], [10.242, 10.844, 6.272], [13.974, 12.489, 2.052], [6.283, 12.997, 9.336], [11.522, 0.313, 13.121], [7.566, 3.537, 6.094], [7.005, 0.648, 8.955], [9.439, 13.641, 4.697], [12.16, 13.537, 3.054], [3.753, 11.295, 0.202], [9.605, 7.791, 4.286], [3.097, 9.121, 14.354], [10.639, 10.152, 14.194], [8.9, 2.66, 11.802], [1.002, 7.515, 2.27], [8.354, 6.957, 2.49], [0.019, 8.02, 12.777], [11.835, 12.224, 13.883], [1.741, 12.716, 11.884], [6.168, 9.414, 11.089], [7.049, 9.844, 3.91], [4.164, 10.248, 10.191], [3.944, 12.136, 11.71], [7.12, 2.203, 13.392], [10.673, 1.517, 7.735], [13.006, 1.628, 7.258], [7.458, 7.211, 6.81], [9.27, 10.651, 1.303], [10.314, 5.556, 8.337], [8.255, 13.422, 11.988], [0.07, 10.978, 9.288], [4.56, 1.278, 2.45], [12.449, 9.992, 6.326], [1.527, 14.169, 8.846], [7.221, 11.336, 0.332], [6.184, 6.641, 8.702], [12.047, 2.54, 2.248], [3.588, 6.615, 11.096], [3.631, 4.884, 1.569], [4.747, 6.923, 3.864], [4.72, 1.891, 0.195], [5.057, 7.81, 14.611], [7.711, 12.808, 6.066], [1.718, 1.188, 5.787], [14.171, 13.164, 8.341], [2.821, 12.419, 7.793], [7.341, 5.96, 12.467], [1.02, 2.318, 3.733], [3.416, 0.31, 13.498], [10.552, 12.533, 7.928], [0.803, 8.082, 6.549], [11.828, 6.278, 14.329], [3.864, 11.162, 2.589], [1.776, 4.799, 7.859], [14.098, 2.277, 9.219], [8.482, 0.826, 3.681], [9.81, 7.718, 9.161], [10.629, 7.56, 11.392], [0.495, 1.965, 0.283], [12.653, 0.99, 3.909], [8.718, 7.891, 12.73], [2.549, 12.85, 3.523], [10.814, 5.717, 4.674], [4.047, 1.559, 5.821], [13.916, 5.854, 13.302], [14.575, 4.572, 9.252], [4.907, 13.264, 7.406], [13.096, 7.719, 9.457], [2.424, 9.266, 5.359], [14.417, 2.325, 12.701], [0.523, 7.905, 10.49], [11.95, 5.982, 6.669], [13.585, 6.78, 3.029], [10.142, 0.325, 0.324], [6.247, 11.97, 4.42], [4.172, 1.29, 11.523], [2.6, 2.961, 10.997], [10.841, 11.043, 9.752], [12.132, 2.613, 12.868], [6.677, 5.606, 3.433], [7.877, 3.368, 8.522], [0.928, 5.803, 5.929], [1.628, 5.761, 0.787], [13.273, 11.481, 12.205], [5.722, 4.324, 8.588], [10.93, 0.27, 9.766], [9.307, 2.774, 4.775], [14.029, 3.597, 1.483], [4.292, 9.469, 6.791], [2.847, 4.812, 12.438], [0.515, 11.79, 3.946]]}}, "run_times": ["melt and quench on a learned NEP in LAMMPS, and an anneal on PET-MAD-S 1.6, 6 runs (100 atoms): 904 to 954 s each on 4 vCPUs (AMD EPYC).", "r²SCAN+rVV10 relaxation in VASP, 6 runs (100 atoms): 637 to 1,082 s each on 16 vCPUs (AMD EPYC, Intel Xeon).", "r²SCAN response to a field in VASP, 2 runs (100 atoms): 2,117 to 2,390 s each on 16 vCPUs (AMD EPYC).", "r²SCAN+rVV10 force constants in VASP, 2 runs (100 atoms): 416 to 442 s each on 16 vCPUs (Intel Xeon).", "r²SCAN+rVV10 elastic constants in VASP, 6 runs (100 atoms): 895 to 1,852 s each on 16 vCPUs (AMD EPYC, Intel Xeon).", "HSE06 levels in VASP, 4 runs (100 atoms): 162 to 1,899 s each on 16 vCPUs (AMD EPYC, Intel Xeon).", "r²SCAN optical spectrum in VASP, 4 runs (100 atoms): 315 to 759 s each on 16 vCPUs (AMD EPYC, Intel Xeon).", "r²SCAN response to a field in VASP, with no result, 2 runs: 88 to 89 s each on 16 vCPUs (Intel Xeon)."]}